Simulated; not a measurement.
{"formula": "SrRuN3", "space_group": "P2/m", "property": "lattice thermal conductivity", "of": {"temperature_K": 300}, "method": {"name": "the phonons' Boltzmann equation with three-phonon, four-phonon and isotope scattering but none by electrons, and wave-like tunnelling between branches, on forces from r²SCAN", "program": "The DFT code, phono3py 4.13 and FourPhonon 1.3, with our own scripts for the force constants", "known_error": "In our test on six metals, against the lattice's part in published calculations that have the electrons' scattering, three came within 15% and three were about 2 to 4 times too high, and four carbides and nitrides that we checked for their high values were 4 to 9 times too high."}, "notes": ["The crystal is taken as perfectly ordered, and any mixing of its elements on one kind of site, as in a solid solution, would usually lower the conductivity, and greatly if their masses differ widely.", "The conductivity is a mean over directions, for the perfect lattice as it is at 0 K, whether or not that survives to this temperature.", "The force constants were fitted to the forces in 142 randomly displaced supercells, without the long-range forces of Born charges, which need a gap.", "In r²SCAN the crystal has no gap, or one of under 0.1 eV. Heat that electrons carry, which is most of a good metal's, is left out, and so is their scattering of phonons. In our test, InAs, InSb and black phosphorus, whose calculated gaps are under 0.1 eV, came within 13% of their measured conductivities. Cu, TiC and θ-TaN came within 15% of the lattice's part in published calculations that have that scattering, but W was 4 times as high. Al was about 2 to 3.5 times as high as published even without it. TiN, HfN, TaC and NbC, which were checked for their high values, were 4 to 9 times as high as published lattice parts.", "The strongest bonds set the cubic forces' share, which says little of a loosely held atom.", "The carriers' medians are weighted by the heat that each mode carries, and that of the free path needn't be the product of the other two. These medians follow whichever modes still carry the heat, so more scattering can raise them.", "Branches are counted from the lowest at each wavevector.", "The phonons' mesh has 945 wavevectors, and a listed mode's share of the heat is that of all its equivalent wavevectors together. The modes nearest Γ also stand for the longer waves that the mesh misses, so their shares, and those of the lowest frequencies, depend on the mesh.", "Tunnelling between branches is in the conductivity, and is left out of the shares of the heat and of the medians.", "An element's sites are numbered in the order in which the structure lists them.", "The heat capacity and the diffusivity too are the vibrations' alone.", "The supercells' electrons are smeared by 0.2 eV, which weakens any anomaly that comes from the Fermi surface.", "Wavevectors q are in the reciprocal axes of the conventional cell."], "structure": {"cell": {"a": 5.62, "b": 3.772, "c": 7.297, "beta": 109.15}, "sites": [["Sr", "2m", 0.1726, 0, 0.8025], ["Ru", "2n", 0.3186, 0.5, 0.1841], ["N", "1b", 0, 0.5, 0], ["N", "1e", 0.5, 0.5, 0], ["N", "2n", 0.2495, 0.5, 0.4156], ["N", "2n", 0.3002, 0.5, 0.5891]], "relaxed_in": "r²SCAN", "starting_structure": "a calculated one from the Alexandria database"}, "values": {"conductivity_W_per_m_K": 3.3, "conductivity_by_axis_W_per_m_K": {"a": 4.1, "b": 2.3, "c": 3.7}, "principal_conductivities_W_per_m_K": [2.3, 3.5, 4.1], "isotopically_pure_conductivity_W_per_m_K": 3.3, "conductivity_in_100_nm_grains_W_per_m_K": 2.6, "conductivity_by_axis_within_one_100_nm_grain_W_per_m_K": {"a": 3.2, "b": 1.7, "c": 2.9}, "frequency_below_which_heat_is_carried_in_100_nm_grains_cm-1": {"50%": 66, "90%": 219}, "percent_of_heat_by_the_lowest_three_branches_in_100_nm_grains": 71, "lattice_thermal_diffusivity_mm2_per_s": 1.5, "isochoric_heat_capacity_MJ_per_m3_K": 2.16, "heat_carriers": {"median_free_path_nm": 17, "median_speed_km_per_s": 2.6, "median_lifetime_ps": 5.9, "percent_of_heat_capacity_that_carries_half_the_heat": 1.3}, "frequency_below_which_heat_is_carried_cm-1": {"50%": 57, "90%": 158}, "percent_of_heat_by_frequency_cm-1": {"0 to 50": 41, "50 to 100": 36, "100 to 150": 12, "150 to 200": 2, "200 to 250": 2, "250 to 300": 1, "300 to 350": 2, "over 350": 4}, "percent_of_heat_by_branch": {"1": 26, "2": 29, "3": 22, "4": 3, "5": 2, "6": 2, "7 to 30": 15}, "modes_that_carry_the_most_heat": [{"branch": 3, "at": "q = (0, 1/15, 0)", "equivalent_wavevectors": 2, "frequency_cm-1": 23, "speed_km_per_s": 3.8, "lifetime_ps": 68, "percent_of_heat": 3.0}, {"branch": 2, "at": "q = (1/9, 1/15, −1/7)", "equivalent_wavevectors": 4, "frequency_cm-1": 31, "speed_km_per_s": 3.8, "lifetime_ps": 22, "percent_of_heat": 1.9}, {"branch": 3, "at": "q = (1/9, 1/15, 0)", "equivalent_wavevectors": 4, "frequency_cm-1": 46, "speed_km_per_s": 5.4, "lifetime_ps": 11, "percent_of_heat": 1.9}, {"branch": 2, "at": "q = (1/9, 0, 0)", "equivalent_wavevectors": 2, "frequency_cm-1": 25, "speed_km_per_s": 3.7, "lifetime_ps": 37, "percent_of_heat": 1.8}, {"branch": 2, "at": "q = (1/9, 0, −1/7)", "equivalent_wavevectors": 2, "frequency_cm-1": 30, "speed_km_per_s": 3.8, "lifetime_ps": 33, "percent_of_heat": 1.8}, {"branch": 3, "at": "q = (1/9, 0, 0)", "equivalent_wavevectors": 2, "frequency_cm-1": 42, "speed_km_per_s": 5.8, "lifetime_ps": 14, "percent_of_heat": 1.7}, {"branch": 3, "at": "q = (0, 1/15, 1/7)", "equivalent_wavevectors": 4, "frequency_cm-1": 51, "speed_km_per_s": 5.9, "lifetime_ps": 7.7, "percent_of_heat": 1.6}, {"branch": 2, "at": "q = (1/9, 1/15, 0)", "equivalent_wavevectors": 4, "frequency_cm-1": 28, "speed_km_per_s": 3.4, "lifetime_ps": 21, "percent_of_heat": 1.4}], "heat_capacity_weighted_anharmonic_linewidth_percent_of_frequency": 2.6, "cubic_forces_at_classical_thermal_displacements_percent_of_harmonic": 18, "four_phonon_percent_of_heat_carrying_phonons_scattering": 8, "tunnelling_percent_of_conductivity": 5}, "ground_state": {"method": "r²SCAN", "program": "dft", "energy_above_hull_meV_per_atom": 60, "magnetic_order": "none"}, "notes_on_the_results": {"notes": ["The direction of the lowest principal value lies along b.", "The conductivity would be 10% higher without four-phonon scattering, and 1% lower in the relaxation-time approximation.", "Our own correction for the longest sound waves, which phono3py's mesh samples poorly, gives 11% of the conductivity.", "The grains' walls are taken to scatter every phonon. The conductivity in grains includes 0.18 W/(m K) of tunnelling, which was calculated again with the walls' scattering added to the modes' widths. The values by axis within one grain include tunnelling.", "Tunnelling isn't calculated again for the mean values without four-phonon scattering and with one isotope of each element, but is held at 0.18 W/(m K).", "By the fitted force constants, the lowest optical mode at Γ is 102 cm⁻¹, moving the atoms mostly along b, with 82% of its kinetic energy on Sr and 18% on N (12% on N4); and the lowest mode of the waves that double the cell, at q = (1/2, 1/2, 1/2), is 28 cm⁻¹, with 49% of its kinetic energy on Ru, 32% on Sr and 19% on N. Under 40 cm⁻¹ the fit can be off by tens of cm⁻¹, and can hide a weak instability. A mode can be low because its atoms are heavy, so these shares needn't show which atom is held most loosely.", "A separate calculation of its harmonic spectrum, by frozen waves, found no imaginary mode at its own wavevectors."]}, "run_times": {"this_property": ["Drawing of randomly displaced supercells: 2 s on 4 vCPUs (AMD EPYC).", "r²SCAN single point, 146 runs: from 14 s (30 atoms, 56 k-points) to 75 s (50 atoms, 42 k-points) on 16 vCPUs (Intel Xeon), summing to 74 min.", "phono3py and FourPhonon, phonon Boltzmann transport with three-phonon scattering and randomly sampled four-phonon processes, after a fit of force constants to given forces (10 atoms, 945 three-phonon q-points): 10 min on 16 vCPUs (AMD EPYC).", "Together these used 22 vCPU-hours."]}}